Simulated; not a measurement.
{"series": "Guests making the same hops into vacancies of amorphous TiB₂, in which only the guest changes", "guest": "Ru", "host": "amorphous TiB₂", "what": "One Ru atom on a site of Ti, hopping into a vacancy of that site's element beside it. A real glass needn't diffuse by vacancies, which can close up, above all when it's warm.", "method": "Plane-wave PAW DFT in our DFT code, in neutral cells at the host's own lattice, with a Gaussian smearing of 0.1 eV and no vibrational terms. r²SCAN relaxed the atoms to about 0.025 eV/Å, and ran climbing-image elastic bands to 0.06, at the one k-point (¼, ¼, ¼) and without the program's default test that a top has only one unstable direction. Its energies are single points with a search for lower electronic states, on a shifted 2×2×2 mesh, with a smooth cutoff centred on 510 eV, and are extrapolated to no smearing. PBEsol and RPBE have the same structures, scaled to the host's volume in that functional, with no relaxation or search of their own, so a very low barrier can come out negative. They start from r²SCAN's state, or for a foreign guest from V to Ni afresh, with a moment on it.", "search": "The learned potential PET-MAD-S 1.6 tried 24 random vacancies, each with up to three of its nearest like atoms. 24 stayed open at both ends of a hop with a barrier, and each took its easiest such hop. r²SCAN ran 12 of them for the host's own atom, and these are among those that it confirmed. So they aren't a fair sample of all its sites, and probably favour that atom over a guest. A guest starts from that atom's band. The potential also relaxed three bowed paths for it, and r²SCAN ran the lowest that went another way, if that was about as low. Other neighbours' hops, and the vacancy's way back round the guest, weren't tried.", "definitions": "The substitution energy is that of exchanging a host atom for the guest, with both elements as reservoirs. It and the binding count from any lower state to which the host relaxed once its atom was put back (host_settled_by_eV). A vacancy's formation energy is against its own element too. The binding is positive where the guest makes the vacancy cheaper to form. The barrier is the path's top over its start. The activation over the host's own atom is the guest's barrier, less that atom's on the same hop and less the binding. An element's reference is its crystal, relaxed in each functional: hexagonal close-packed Ru; hexagonal close-packed Ti. A rate is (kT/h) exp(−barrier/kT), with that prefactor assumed, for a guest that is already at the start. It ignores the hop back, and so is no rate of diffusion. Neighbours lie within 0.45 Å of the sum of the two covalent radii. Charges and volumes are Bader's, and are null where the program warned of unstable basins at or beside the guest, and for Be, whose charges proved erratic. Moments are Hirshfeld's, and in a host that is otherwise no magnet a small one on the cell alone may be an artefact. atoms_near lists those within 3.6 Å of the guest, by their x, y and z from it in Å. band is at the one k-point, and gives each image's distance of the guest from its start in Å, and its energy in eV. Of the other bands, an unfinished one was usually stopped as too high, so its top is no saddle, and one to no well ends under 0.05 eV below its top. band's_warnings are the program's own codes. estimated_change_at_a_relaxed_volume_eV comes from the pressures and the bulk modulus, and isn't included in any value.", "lab_check": "This sort of host hasn't been checked. In metallic glasses, changes between guests in the main method's mean activation over the host's own atom missed those in measured activation energies of diffusion by 105% of their size.", "known_errors": "Sites differ, and one guest's barriers in one host scatter by a median 60% of their mean. A missed path leaves a barrier too high. Twice as many bowed paths from another seed moved 48 barriers by a mean of 0.000 eV (0.0% of their mean size). Going from the one k-point to the mesh moved 1309 barriers of voids and vacancies by a mean of 0.05 eV (5% of their mean size), and a 3×3×3 mesh then moved 16 voids' barriers by a mean of 0.02 eV (1% of their mean size). VASP's r²SCAN, on the same structures, differed from 23 barriers by a mean of 0.005 eV (0.5% of their mean size). The test of a top's order left 13 voids' barriers unchanged, 12 of them in metallic glasses. Three more, in trial cells of nitrides, gave no comparison, as the repeat found a lower start. No larger cell was tried.", "the_host": {"cells": "3 periodic cells with no surface, chosen from four or five for a low energy and no strong Bragg peak, though so small a cell can be partly ordered or demixed. Learned potentials quenched them from the melt (NEP89, under 1 GPa, at about 100 and 500 K/ps). The learned PET-MAD-S 1.6 annealed each briefly and kept whichever of 450 or more local disturbances, swaps of unlike atoms among them, lowered it, and r²SCAN relaxed it to about zero stress. Such a glass can still settle further, and a deposited film can be more porous, less pure or crystalline.", "atoms_in_a_cell": {"B": 80, "Ti": 40}, "in_r²SCAN_without_spin": {"density_g_cm3": 4.17, "one_cell's_rough_bulk_modulus_GPa": 210, "states_at_the_Fermi_level_per_eV_and_atom": 0.28, "mean_Bader_charges_e": {"B": -0.72, "Ti": 1.43}}}, "over_the_hops": {"on_Ti_sites": {"substitution_energy_eV": {"count": 4, "mean": {"r²SCAN": 1.23, "PBEsol": 1.18, "RPBE": 1.09}, "r²SCAN's_range": [1.06, 1.47], "r²SCAN's_standard_error": 0.09, "methods'_agreement_beyond_0.05_eV": {"on_each_member's_sign": {"agree": 4, "disagree": 0}, "on_each_pair's_order": {"agree": 5, "disagree": 0, "too_close_to_tell": 1}}}, "binding_to_the_vacancy_eV": {"count": 4, "mean": {"r²SCAN": 0.0, "PBEsol": 0.01, "RPBE": -0.01}, "r²SCAN's_range": [-0.19, 0.28], "r²SCAN's_standard_error": 0.11, "methods'_agreement_beyond_0.05_eV": {"on_each_member's_sign": {"agree": 4, "disagree": 0}, "on_each_pair's_order": {"agree": 5, "disagree": 0, "too_close_to_tell": 1}}}, "barrier_eV": {"count": 4, "mean": {"r²SCAN": 1.66, "PBEsol": 1.66, "RPBE": 1.59}, "r²SCAN's_range": [1.11, 2.31], "r²SCAN's_standard_error": 0.25, "methods'_agreement_beyond_0.05_eV": {"on_each_member's_sign": {"agree": 4, "disagree": 0}, "on_each_pair's_order": {"agree": 6, "disagree": 0}}}, "activation_over_the_host's_own_atom_eV": {"count": 4, "mean": {"r²SCAN": -0.05, "PBEsol": -0.09, "RPBE": -0.06}, "r²SCAN's_range": [-0.43, 0.34], "r²SCAN's_standard_error": 0.18, "methods'_agreement_beyond_0.05_eV": {"on_each_member's_sign": {"agree": 4, "disagree": 0}, "on_each_pair's_order": {"agree": 5, "disagree": 0, "too_close_to_tell": 1}}}}}, "hops": [{"hop": 1, "cell": 2, "between_sites_of": "Ti", "doubts": ["Some of these results are doubtful; see the notes after them."], "barrier_eV": {"r²SCAN": 1.69, "PBEsol": 1.74, "RPBE": 1.62}, "end_over_start_eV": {"r²SCAN": 0.8, "PBEsol": 0.75, "RPBE": 0.76}, "substitution_energy_eV": {"r²SCAN": 1.06, "PBEsol": 1.06, "RPBE": 0.93}, "binding_to_the_vacancy_eV": {"r²SCAN": -0.14, "PBEsol": -0.16, "RPBE": -0.19}, "activation_over_the_host's_own_atom_eV": {"r²SCAN": 0.13, "PBEsol": 0.2, "RPBE": 0.17}, "barrier_of_the_host's_own_atom_eV": {"r²SCAN": 1.7, "PBEsol": 1.71, "RPBE": 1.64}, "vacancy's_formation_energy_with_no_guest_eV": {"r²SCAN": 2.41, "PBEsol": 2.81, "RPBE": 2.27}, "log10_of_the_hop's_rate_per_s": {"100 °C": {"r²SCAN": -9.9, "PBEsol": -10.7, "RPBE": -8.9, "spread": 1.8}, "400 °C": {"r²SCAN": 0.5, "PBEsol": 0.1, "RPBE": 1.0, "spread": 0.9}}, "in_r²SCAN": {"with_no_vacancy": {"distance_from_the_site_Å": 0.2, "neighbours": {"B": {"count": 8, "shortest_Å": 2.15, "mean_Å": 2.28}, "Ti": {"count": 7, "shortest_Å": 2.67, "mean_Å": 2.99}}, "charge_e": -0.21, "volume_Å³": 15.3, "moment_μB": 0.0}, "at_the_start": {"neighbours": {"B": {"count": 8, "shortest_Å": 2.01, "mean_Å": 2.22}, "Ti": {"count": 5, "shortest_Å": 2.83, "mean_Å": 2.98}}, "charge_e": -0.01, "volume_Å³": 15.0, "moment_μB": 0.0, "atoms_near": "B -1.05 -0.66 -1.59; B 0.19 -2.12 0.45; B 1.32 1.23 1.26; B -0.79 -1.26 1.63; B 2.22 0.26 0.05; B -0.19 2.08 0.92; B 1.79 -1.40 -0.25; B -1.54 0.99 -1.54; Ti -0.30 0.56 2.76; Ti 1.68 -1.04 2.04; B -1.73 2.27 -0.17; Ti -2.10 -1.95 -0.16; Ti 0.47 -2.23 -1.99; B 1.38 2.77 0.39; B 2.48 1.82 -0.83; B -2.69 -0.42 -1.81; Ti 0.62 2.35 -2.26"}, "at_the_top": {"neighbours": {"B": {"count": 8, "shortest_Å": 2.06, "mean_Å": 2.31}, "Ti": {"count": 4, "shortest_Å": 2.69, "mean_Å": 2.99}}, "charge_e": -0.07, "volume_Å³": 15.5, "moment_μB": 0.0, "atoms_near": "B 0.95 1.69 0.71; B -0.28 0.40 -2.01; B -0.63 2.01 -0.40; B 0.33 -1.21 -1.77; B 0.32 -1.79 1.32; B 2.25 0.56 0.70; B -1.40 -0.99 -2.00; Ti 0.93 0.01 2.53; B -2.17 1.58 0.35; Ti -0.98 -2.56 -0.46; B 1.29 -2.59 0.03; Ti -0.78 2.26 2.00; B -1.37 -2.25 1.75; B -2.79 -1.17 -0.90; B 2.49 2.20 0.06; B -3.32 0.18 0.13; Ti -2.55 1.02 -1.98; B 3.36 -0.36 -0.33; B -2.81 -1.74 0.87; Ti 1.73 1.77 -2.52; Ti 2.77 -1.54 1.57; B -2.81 1.09 1.92; B -0.38 1.53 -3.22"}, "moving_most_across_the_top": "the guest", "at_the_end": {"neighbours": {"B": {"count": 10, "shortest_Å": 2.14, "mean_Å": 2.36}, "Ti": {"count": 4, "shortest_Å": 2.62, "mean_Å": 2.87}}, "charge_e": -0.01, "volume_Å³": 14.5, "moment_μB": 0.0}, "jump_Å": 2.05, "neighbours_left_behind": 7, "other_atoms_that_moved_over_1_Å": [], "band": [[0.0, 0.0], [0.3, 0.28], [0.6, 0.83], [0.9, 1.38], [1.3, 1.68], [1.6, 1.47], [1.9, 0.92], [2.0, 0.78]], "moved_with_spin": false, "rise_in_the_cell's_pressure_from_start_to_top_GPa": 0.4, "estimated_change_at_a_relaxed_volume_eV": {"barrier": 0.01}}, "notes_on_the_results": {"doubts": ["At the start, a host atom lies over 1 Å from its place in the hop of the host's own atom.", "At the end, a host atom lies over 1 Å from its place in the hop of the host's own atom."]}}, {"hop": 2, "cell": 2, "between_sites_of": "Ti", "barrier_eV": {"r²SCAN": 1.11, "PBEsol": 1.12, "RPBE": 1.13}, "end_over_start_eV": {"r²SCAN": 0.95, "PBEsol": 0.98, "RPBE": 0.95}, "substitution_energy_eV": {"r²SCAN": 1.13, "PBEsol": 1.09, "RPBE": 0.99}, "binding_to_the_vacancy_eV": {"r²SCAN": 0.06, "PBEsol": 0.09, "RPBE": 0.05}, "activation_over_the_host's_own_atom_eV": {"r²SCAN": -0.43, "PBEsol": -0.43, "RPBE": -0.42}, "barrier_of_the_host's_own_atom_eV": {"r²SCAN": 1.49, "PBEsol": 1.47, "RPBE": 1.5}, "vacancy's_formation_energy_with_no_guest_eV": {"r²SCAN": 3.32, "PBEsol": 3.61, "RPBE": 3.05}, "log10_of_the_hop's_rate_per_s": {"100 °C": {"r²SCAN": -2.1, "PBEsol": -2.3, "RPBE": -2.3, "spread": 0.2}, "400 °C": {"r²SCAN": 4.8, "PBEsol": 4.7, "RPBE": 4.7, "spread": 0.1}}, "in_r²SCAN": {"with_no_vacancy": {"distance_from_the_site_Å": 0.3, "neighbours": {"B": {"count": 8, "shortest_Å": 2.2, "mean_Å": 2.34}, "Ti": {"count": 7, "shortest_Å": 2.78, "mean_Å": 3.02}}, "charge_e": -0.14, "volume_Å³": 15.6, "moment_μB": 0.0}, "at_the_start": {"neighbours": {"B": {"count": 8, "shortest_Å": 2.22, "mean_Å": 2.33}, "Ti": {"count": 6, "shortest_Å": 2.72, "mean_Å": 3.02}}, "charge_e": -0.09, "volume_Å³": 15.5, "moment_μB": 0.0, "cell's_moment_μB": 0.2, "atoms_near": "B 2.22 0.04 -0.03; B -2.18 -0.16 -0.38; B 0.18 2.03 -0.99; B 0.91 -1.46 -1.54; B -0.81 2.11 0.53; B 1.53 -0.65 1.72; B 1.72 1.51 -0.75; B -2.04 -0.96 1.08; Ti 1.51 1.69 1.50; Ti -0.82 -0.40 -2.61; Ti -1.33 -2.36 -0.80; B -2.41 1.23 0.85; Ti -2.05 1.77 -1.41; B 0.61 0.35 3.06; Ti -0.57 -2.23 2.26; B -2.86 -0.60 -1.83; B 0.91 -3.11 -1.20; B -2.47 0.15 2.47; Ti 2.63 0.10 -2.31; B 3.28 -0.01 1.32"}, "at_the_top": {"neighbours": {"B": {"count": 4, "shortest_Å": 2.1, "mean_Å": 2.17}, "Ti": {"count": 5, "shortest_Å": 2.5, "mean_Å": 2.86}}, "charge_e": -0.52, "volume_Å³": 18.7, "moment_μB": 0.0, "cell's_moment_μB": 0.5, "atoms_near": "B 1.15 -0.02 -1.75; B 0.89 0.70 1.80; B 0.60 -1.62 -1.37; B 1.62 1.44 -0.62; Ti -2.09 -0.92 -1.02; Ti -0.62 1.46 -2.14; Ti -1.19 -0.88 2.24; B -2.64 0.37 0.95; B 1.05 -0.84 2.55; B -0.32 -0.95 -2.73; B -2.89 1.32 -0.43; Ti -0.56 -3.14 0.39; B 2.75 1.38 0.98; Ti 0.88 2.91 1.12; B 0.60 -2.45 2.22; B 0.08 1.82 2.93; B 3.32 0.94 -0.71; B 1.20 3.06 -1.30; B 0.65 0.28 -3.50"}, "moving_most_across_the_top": "B, 3.2 Å from the guest", "at_the_end": {"neighbours": {"B": {"count": 7, "shortest_Å": 2.11, "mean_Å": 2.28}, "Ti": {"count": 4, "shortest_Å": 2.78, "mean_Å": 3.05}}, "charge_e": -0.1, "volume_Å³": 17.7, "moment_μB": 0.1, "cell's_moment_μB": 0.7}, "jump_Å": 2.94, "neighbours_left_behind": 9, "other_atoms_that_moved_over_1_Å": [], "band": [[0.0, 0.0], [0.3, 0.16], [1.0, 0.41], [1.2, 0.54], [1.2, 0.69], [1.5, 1.1], [1.8, 0.96], [2.3, 0.81], [2.3, 1.01], [2.4, 0.79], [2.9, 0.85]], "band's_warnings": ["neb_end_point"], "other_bands'_tops_eV": ["1.15"], "moved_with_spin": false, "rise_in_the_cell's_pressure_from_start_to_top_GPa": -0.58, "estimated_change_at_a_relaxed_volume_eV": {"barrier": -0.01}}}, {"hop": 3, "cell": 3, "between_sites_of": "Ti", "barrier_eV": {"r²SCAN": 1.54, "PBEsol": 1.39, "RPBE": 1.44}, "end_over_start_eV": {"r²SCAN": 0.5, "PBEsol": 0.41, "RPBE": 0.47}, "substitution_energy_eV": {"r²SCAN": 1.47, "PBEsol": 1.37, "RPBE": 1.3}, "binding_to_the_vacancy_eV": {"r²SCAN": 0.28, "PBEsol": 0.32, "RPBE": 0.27}, "activation_over_the_host's_own_atom_eV": {"r²SCAN": -0.25, "PBEsol": -0.45, "RPBE": -0.29}, "barrier_of_the_host's_own_atom_eV": {"r²SCAN": 1.51, "PBEsol": 1.51, "RPBE": 1.46}, "vacancy's_formation_energy_with_no_guest_eV": {"r²SCAN": 3.97, "PBEsol": 4.35, "RPBE": 3.72}, "log10_of_the_hop's_rate_per_s": {"100 °C": {"r²SCAN": -7.9, "PBEsol": -5.8, "RPBE": -6.6, "spread": 2.1}, "400 °C": {"r²SCAN": 1.6, "PBEsol": 2.8, "RPBE": 2.3, "spread": 1.2}}, "in_r²SCAN": {"with_no_vacancy": {"distance_from_the_site_Å": 0.1, "neighbours": {"B": {"count": 9, "shortest_Å": 2.13, "mean_Å": 2.34}, "Ti": {"count": 7, "shortest_Å": 2.8, "mean_Å": 3.09}}, "charge_e": 0.0, "volume_Å³": 14.9, "moment_μB": 0.0}, "at_the_start": {"neighbours": {"B": {"count": 8, "shortest_Å": 2.1, "mean_Å": 2.28}, "Ti": {"count": 6, "shortest_Å": 2.82, "mean_Å": 3.12}}, "charge_e": 0.04, "volume_Å³": 15.2, "moment_μB": 0.0, "atoms_near": "B 1.28 0.84 -1.44; B -2.07 0.73 -0.39; B 1.32 0.72 1.69; B -0.97 2.02 -0.33; B 1.49 -0.93 -1.43; B 0.54 -0.77 2.08; B -2.16 -0.93 -0.02; B 0.04 1.82 -1.73; B -1.99 -0.72 -1.76; Ti 1.51 -2.31 0.59; Ti -0.23 -2.43 -1.53; Ti 3.02 0.50 -0.13; B -0.92 0.07 3.02; Ti -1.55 -2.04 2.02; Ti -0.10 0.01 -3.26; B -0.59 1.84 2.82; Ti -2.84 0.68 1.81; B 2.39 0.11 -2.50; B -0.70 -3.47 0.44"}, "at_the_top": {"neighbours": {"B": {"count": 10, "shortest_Å": 2.05, "mean_Å": 2.33}, "Ti": {"count": 3, "shortest_Å": 2.97, "mean_Å": 3.16}}, "charge_e": 0.03, "volume_Å³": 15.9, "moment_μB": 0.0, "atoms_near": "B 1.55 -0.49 1.25; B -1.77 0.60 -1.06; B 0.67 -1.07 -1.78; B -1.34 1.79 0.13; B -0.32 0.40 -2.21; B -1.16 -1.05 -1.67; B -0.79 0.71 2.12; B 0.94 1.11 1.92; B 0.57 -1.91 1.60; B -1.01 -1.09 2.31; Ti 2.82 -0.62 -0.73; Ti -2.83 -0.24 1.08; B 2.60 0.82 1.59; B -2.06 1.90 1.70; B -2.33 -2.15 -0.96; Ti -1.02 2.61 -2.02; B 1.82 2.58 1.44"}, "moving_most_across_the_top": "the guest", "at_the_end": {"neighbours": {"B": {"count": 11, "shortest_Å": 2.24, "mean_Å": 2.41}, "Ti": {"count": 4, "shortest_Å": 2.84, "mean_Å": 2.89}}, "charge_e": 0.11, "volume_Å³": 14.5, "moment_μB": 0.0}, "jump_Å": 2.76, "neighbours_left_behind": 9, "other_atoms_that_moved_over_1_Å": [], "band": [[0.0, 0.0], [0.3, 0.29], [0.8, 0.45], [0.9, 0.51], [1.3, 1.45], [2.0, 1.0], [2.6, 0.72], [2.8, 0.5]], "moved_with_spin": false, "rise_in_the_cell's_pressure_from_start_to_top_GPa": -0.21, "estimated_change_at_a_relaxed_volume_eV": {"barrier": -0.01}}}, {"hop": 4, "cell": 3, "between_sites_of": "Ti", "barrier_eV": {"r²SCAN": 2.31, "PBEsol": 2.38, "RPBE": 2.19}, "end_over_start_eV": {"r²SCAN": 0.36, "PBEsol": 0.31, "RPBE": 0.35}, "substitution_energy_eV": {"r²SCAN": 1.25, "PBEsol": 1.18, "RPBE": 1.11}, "binding_to_the_vacancy_eV": {"r²SCAN": -0.19, "PBEsol": -0.19, "RPBE": -0.17}, "activation_over_the_host's_own_atom_eV": {"r²SCAN": 0.34, "PBEsol": 0.32, "RPBE": 0.28}, "barrier_of_the_host's_own_atom_eV": {"r²SCAN": 2.16, "PBEsol": 2.25, "RPBE": 2.08}, "vacancy's_formation_energy_with_no_guest_eV": {"r²SCAN": 3.67, "PBEsol": 3.9, "RPBE": 3.43}, "log10_of_the_hop's_rate_per_s": {"100 °C": {"r²SCAN": -18.3, "PBEsol": -19.2, "RPBE": -16.7, "spread": 2.5}, "400 °C": {"r²SCAN": -4.1, "PBEsol": -4.7, "RPBE": -3.3, "spread": 1.4}}, "in_r²SCAN": {"with_no_vacancy": {"distance_from_the_site_Å": 0.2, "neighbours": {"B": {"count": 8, "shortest_Å": 2.24, "mean_Å": 2.31}, "Ti": {"count": 8, "shortest_Å": 2.71, "mean_Å": 3.01}}, "charge_e": -0.21, "volume_Å³": 15.5, "moment_μB": 0.0}, "at_the_start": {"neighbours": {"B": {"count": 8, "shortest_Å": 2.23, "mean_Å": 2.31}, "Ti": {"count": 7, "shortest_Å": 2.72, "mean_Å": 3.03}}, "charge_e": -0.11, "volume_Å³": 16.0, "moment_μB": 0.0, "atoms_near": "B 1.60 1.55 0.11; B -1.11 -1.82 0.70; B -0.69 -0.76 2.00; B -0.31 0.07 -2.23; B 0.74 -1.23 -1.76; B 0.32 -2.24 -0.39; B -1.86 0.57 -1.35; B -1.82 1.78 -0.05; Ti 1.54 0.43 2.19; Ti -1.57 -1.78 -1.59; Ti 1.92 0.69 -2.10; Ti -0.03 2.52 -1.64; Ti -3.04 -0.34 0.77; Ti 2.57 -1.82 -0.47; B -2.15 1.66 1.67; Ti 0.91 -2.57 1.97; B 1.32 3.30 0.26"}, "at_the_top": {"neighbours": {"B": {"count": 7, "shortest_Å": 2.08, "mean_Å": 2.35}, "Ti": {"count": 4, "shortest_Å": 2.56, "mean_Å": 2.86}}, "charge_e": -0.07, "volume_Å³": 16.3, "moment_μB": 0.4, "cell's_moment_μB": 0.5, "moment's_size_in_each_method_μB": {"r²SCAN": 0.4, "PBEsol": 0.0, "RPBE": 0.0}, "atoms_near": "B -1.81 0.60 0.83; B -1.63 0.81 -1.19; B -0.22 -1.89 1.06; B 2.06 0.42 -0.75; B -1.26 1.97 0.19; Ti 2.08 -0.95 1.15; B -1.35 -0.55 -2.25; B 1.64 2.10 -0.63; Ti 0.36 1.41 -2.55; B 1.12 0.61 2.67; Ti -2.60 -1.45 -0.07; Ti -1.06 -0.56 2.74; B -0.66 -2.95 -0.20; B 0.15 -1.03 -3.06; B 0.47 3.21 -1.00; B -3.15 0.16 1.60; B -0.62 3.49 0.32"}, "moving_most_across_the_top": "the guest", "at_the_end": {"neighbours": {"B": {"count": 9, "shortest_Å": 2.14, "mean_Å": 2.34}, "Ti": {"count": 6, "shortest_Å": 2.78, "mean_Å": 3.13}}, "charge_e": 0.08, "volume_Å³": 15.4, "moment_μB": 0.0}, "jump_Å": 2.96, "neighbours_left_behind": 11, "other_atoms_that_moved_over_1_Å": [], "band": [[0.0, 0.0], [0.5, 0.37], [1.0, 1.6], [1.5, 2.5], [2.0, 1.96], [2.5, 1.16], [3.0, 0.5]], "moved_with_spin": false, "rise_in_the_cell's_pressure_from_start_to_top_GPa": 0.35, "estimated_change_at_a_relaxed_volume_eV": {"barrier": 0.01}}}], "run_times": ["r²SCAN relaxations and elastic bands in our DFT code, for a hop into a vacancy, 8 runs (119 atoms): 19 to 60 s each on one H200.", "searches for lower electronic states, and single points in r²SCAN, PBEsol and RPBE, in our DFT code, 14 runs (119 to 120 atoms): 23 to 106 s each on one H200.", "a search for paths on the learned potential PET-MAD-S 1.6, 4 runs (119 atoms): 1,549 to 2,043 s each on 4 vCPUs (AMD EPYC).", "r²SCAN relaxations in our DFT code, of a guest on the host's site, 4 runs (120 atoms): 62 to 97 s each on 8 vCPUs (AMD EPYC).", "r²SCAN relaxation of an element's crystal in our DFT code, 2 runs (2 atoms): 12 s each on 8 vCPUs (AMD EPYC).", "PBEsol relaxation of an element's crystal in our DFT code, 2 runs (2 atoms): 8 to 9 s each on 8 vCPUs (AMD EPYC).", "RPBE relaxation of an element's crystal in our DFT code, 2 runs (2 atoms): 8 s each on 8 vCPUs (AMD EPYC).", "searches for lower electronic states, and single points in r²SCAN, PBEsol and RPBE, in our DFT code (120 atoms): 32 s on one H100."]}